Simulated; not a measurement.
{"property": "capture of carriers at a defect's level", "host": "α-quartz SiO₂", "formula": "SiO2", "space_group": "P3_221", "defect": "Be on a site of Si", "symbol": "Be_Si", "level": "(0/-1)", "series": ["Capture at the levels of Be_Si in α-quartz SiO₂", "Capture at the (0/-1) level of Be_Si in α-quartz SiO₂, alone and with a neighbouring defect", "Capture at the (0/-1) level of defects on a site of Si in α-quartz SiO₂", "Capture at the (0/-1) level of Be on a cation's site, in several hosts"], "method": "Every value is calculated by DFT, and not measured, in our plane-wave PAW DFT code. Each is under its method's name: the screened hybrid HSE06; DD-r²SCAN, which is r²SCAN with a share of 1/ε∞ = 0.417 of unscreened exact exchange; the middle-range hybrid HISS; or plain r²SCAN, whose gap is too narrow. The cell has 144 sites, on r²SCAN's lattice, with one mean-value k-point and smooth cutoffs centred on 510 eV (HSE06 and HISS) and 540 eV (DD-r²SCAN and r²SCAN). Each charge's start came from a search of many sites, shapes and spins in r²SCAN and HSE06. HSE06 relaxed those starts. To find two states that a downhill path joins, one charge's structure is then given the other charge and relaxed. Each method relaxed both states at those spins, and followed each along the line through the minima, with closed shells kept unpolarised. Lower electronic states were searched for at both minima's structures, and not at the other points. The points take a looser SCF tolerance than the default, which moved a test's energy by under 0.2 meV. Where the carrier leaves its orbital on the defect, the difference of the two curves is extended as a straight line. Levels have Kumagai and Oba's correction (Phys. Rev. B 89, 195205), and count from that method's own band edges. The ions beyond the cell are added, as a second vibration that a point charge displaces, to the relaxation energies, Huang–Rhys factors, light, barriers and cross-sections. Cross-sections follow Alkauskas, Yan and Van de Walle (Phys. Rev. B 90, 075202), on each method's anharmonic curves. All take HSE06's electron–phonon coupling with the bands within 26 meV of the edge, uncorrected for the cell's charge, and a point charge's Sommerfeld factor at HSE06's harmonic mean mass. That analysis is by our own code. There is no spin–orbit coupling, dispersion term, vibrational entropy or narrowing of the gap by vibrations.", "lab_check": {"result": "This kind missed most of the marks that were set before it was compared with measurements. Only its levels passed. The figures are HSE06's, mostly for Si, Ge and GaN, and no gate oxide or silicon nitride was checked.", "levels": "Passed in HSE06 and DD-r²SCAN, and missed in the other two. 55 of 57 were found, and missed by 0.13 eV on average (10% of the gap), and by up to 0.67. DD-r²SCAN's missed by 0.13, HISS's by 0.18 and r²SCAN's by 0.28. Differences within a host missed by 0.14 eV, which is 90% of their mean size, though those over 0.2 eV had the right sign in 93% of pairs. The only three in oxides (Ga₂O₃ and ZnO) were all about 0.4 eV too shallow (34 to 71% of their depth). HSE06's gaps of GaN and AlN are 8% too narrow, and the other hybrids' 5 to 16% too wide. Oxides' gaps may be further off.", "relaxation_energies": "Missed. 20 were too large by 0.17 eV on average (53% of the measured mean), as an offset and not a factor, and the other hybrids' were larger still. In GaN about 0.07 eV of that comes from how the measured ones are defined. Changes within a host were good to 28%, and those over 0.1 eV had the right sign in 96% of pairs. Ten phonon energies were 37% too low, largely as they leave out the ions beyond the cell.", "light": "Missed. All 16 energies were too low, by 0.45 eV on average (17%; DD-r²SCAN's missed by 12% and HISS's by 11%) and by up to 1.3 in ZnO, though changes over 0.2 eV within a host all had the right sign. Ten widths in GaN were within 11% on average, but their order was unreliable.", "cross_sections": "Missed badly. 30 of 44 got a value. The 16 that release under three times their relaxation energy were off by a median factor of 10, and by up to 10⁵. The other 14 were off by a median factor of about 6,000, and by up to 10¹⁰ or more, nearly all too low, as were all 7 at attractive centres.", "barriers": "Missed. The cross-sections' own had a value for only 11, which missed by 0.02 eV on average, or as much as their size. Of the 16 classical barriers on the curves, 8 were under 0.1 eV, and the rest were 0.12 to 2.3 eV. So a high barrier or a small cross-section here doesn't show that the real capture is slow."}, "known_error": "A random sample, of 69 levels of 25 defects, was repeated in HSE06 in a cell about twice as large, at one k-point. In gaps over 2 eV the levels moved by 0.3% of the gap on average, the relaxation energies by 1.5% of their mean and the barriers by 5% of theirs. In narrower gaps those were 1.3%, 7% and 27%, the last mostly in a few cases. Cross-sections typically moved under twofold, but at worst by over 10⁵ (in Ge). By the later, fuller set of those repeats, about one in nine distances between the minima, and one in seven Huang–Rhys factors, moved by 10% or more. Searching 26 crossings in all coordinates changed their barriers by about 20% of their mean, and lowered 5 by over 0.1 eV. In a small cell, VASP's HSE06 repeated 172 sums of the two relaxation energies to 0.3% of their mean in the wider gaps, and to 0.5% in the narrower. In one more it ended in another electronic state, and was 55% higher. A barrier that rests on an extended curve is rough. Searching 47 defects again, with three times the random moves, found a state that was over 0.1 eV lower at 5 of their 154 stable charges (3%), all in oxides.", "definitions": "Q is the mass-weighted distance along the straight line from the higher charge's minimum (x = 0) to the lower's (x = 1). A charge's relaxation energy is its energy at the other's structure above its own minimum. Its phonon energy is from the cell's curvature along Q about that minimum, and its Huang–Rhys factor counts the phonons in its relaxation. A barrier on the curves is the least classical energy at which the two states meet, with the carrier at its band's edge. Tunnelling or a crossing off the line can make a real activation energy far lower, and a repulsive centre's field adds to it. Marcus's is (released − λ)²/4λ, for the mean relaxation energy λ, where the two are within twofold. A capture is inverted if it releases more than the final charge's relaxation energy. Light's energies are vertical ones, between the level and that band's edge. They're given where they lie in the gap and both charges keep the carrier on the defect, and don't show that it glows. A width is at half height, for a Gaussian. It takes one vibration along the line for all those in the cell, and so is narrower than they would give wherever soft and stiff ones both take part. A cross-section is for direct capture by many phonons alone, into one final structure, and is the coefficient over √(3kT/m), with the density-of-states mass. It leaves out capture through excited or hydrogen-like states, other vibrations, Auger capture and light, so a real one can be far larger. The carrier is taken to be in its band, though many oxides trap holes by themselves. A host's atom between the sites, with an empty site beside it, has sometimes just swung aside by about 1 Å, with its bonds whole. A small v is a vacancy.", "notes_with_values_in_HSE06_unless_they_name_another_method": ["Some of these results are doubtful; see the notes after them."], "band_gap_eV": {"HSE06": 7.82, "DD-r²SCAN": 10.58, "HISS": 8.97, "r²SCAN": 6.61}, "level_above_valence_band_eV": {"HSE06": 2.23, "DD-r²SCAN": 3.75, "HISS": 3.01, "r²SCAN": 0.99}, "distance_between_the_minima_u½Å": {"HSE06": 6.62, "DD-r²SCAN": 10.27, "HISS": 7.61, "r²SCAN": 9.02}, "longest_move_of_an_atom_Å": {"HSE06": 0.72, "DD-r²SCAN": 1.14, "HISS": 0.83, "r²SCAN": 1.01}, "part_of_each_relaxation_energy_from_ions_beyond_the_cell_eV": 0.33, "states": [{"charge": 0, "net_spin_μB": 0, "structure_in_HSE06": "One Be lies 0.39 Å from a 4-fold site of Si, with 4 O at 1.47 to 1.84 Å. Of the host's other atoms, these have drawn together: O–O from 2.65 to 1.46 Å.", "relaxation_energy_eV": {"HSE06": 2.06, "DD-r²SCAN": 3.67, "HISS": 3.15, "r²SCAN": 0.75}, "phonon_energy_meV": {"HSE06": 40, "HISS": 42, "r²SCAN": 36}, "Huang_Rhys_factor": {"HSE06": 47.0, "HISS": 70.0, "r²SCAN": 14.0}}, {"charge": -1, "net_spin_μB": 1, "structure_in_HSE06": "One Be lies on a 4-fold site of Si, with 4 O at 1.55 to 1.65 Å.", "relaxation_energy_eV": {"HSE06": 4.85, "DD-r²SCAN": 5.42, "HISS": 5.29, "r²SCAN": 4.61}, "phonon_energy_meV": {"HSE06": 22, "HISS": 19, "r²SCAN": 21}, "Huang_Rhys_factor": {"HSE06": 210.0, "HISS": 270.0, "r²SCAN": 210.0}}], "electron_capture": {"reaction": "Be_Si(0) + e⁻ → Be_Si(-1)", "centre": "neutral", "energy_released_eV": {"HSE06": 5.59, "DD-r²SCAN": 6.84, "HISS": 5.96, "r²SCAN": 5.62}, "barrier_rests_on_an_extended_curve_in": "HSE06, HISS and r²SCAN", "barrier_on_the_curves_eV": {"HSE06": 0.03, "HISS": 0.03, "r²SCAN": 0.06}, "Marcus's_barrier_eV": {"DD-r²SCAN": 0.29, "HISS": 0.18}, "emitted_light_eV": {"HSE06": 0.74, "DD-r²SCAN": 1.42, "HISS": 0.67, "r²SCAN": 1.01}, "absorbed_light_that_frees_the_carrier_eV": {"HSE06": 7.66, "DD-r²SCAN": 10.5, "r²SCAN": 6.36}, "doubts_on_the_cross_section": "In HSE06 and HISS the curves cross close to the minimum at which the coupling was taken, where a coupling that is linear in the move vanishes, so the cross-section may be off tenfold or more, mostly by being too small.", "direct_multiphonon_cross_section_at_300_K_cm²": {"HSE06": 5.2e-18, "HISS": 4.6e-18}, "its_range_among_the_hybrids_in_decades": 0.1, "in_HSE06": {"coupling_eV_per_u½Å": 0.011, "coupling_taken_at": "Be_Si(0)", "Sommerfeld_factor_at_300_K": 1.0, "coefficient_at_300_K_cm³_per_s": 8.6e-11, "cross_section_cm²": {"150 K": 5.6e-18, "450 K": 5e-18}, "its_activation_energy_near_300_K_eV": 0.0}}, "hole_capture": {"reaction": "Be_Si(-1) + h⁺ → Be_Si(0)", "centre": "attractive", "energy_released_eV": {"HSE06": 2.23, "DD-r²SCAN": 3.75, "HISS": 3.01, "r²SCAN": 0.99}, "barrier_on_the_curves_eV": {"HSE06": 0.02, "HISS": 0.01, "r²SCAN": 0.04}, "Marcus's_barrier_eV": {"DD-r²SCAN": 0.03, "HISS": 0.09}, "emitted_light_eV": {"HSE06": 0.16, "DD-r²SCAN": 0.08, "r²SCAN": 0.25}, "absorbed_light_that_frees_the_carrier_eV": {"HSE06": 7.08, "DD-r²SCAN": 9.16, "HISS": 8.3, "r²SCAN": 5.6}, "no_cross_section": "No usable electron–phonon coupling was obtained."}, "agreement_between_methods": {"the_level_lies": {"in the gap's lower half": "HSE06, DD-r²SCAN, HISS and r²SCAN"}, "the_lower_barrier_on_the_curves_is": {"neither, within 0.05 eV or both too high": "HSE06, HISS and r²SCAN"}, "the_electron's_capture_is": {"inverted": "HSE06, DD-r²SCAN, HISS and r²SCAN"}, "the_hole's_capture_is": {"inverted": "HSE06, DD-r²SCAN and r²SCAN", "not inverted": "HISS"}, "range_of_λ_among_the_hybrids_as_percent_of_its_mean": 20}, "atoms_in_HSE06": {"orbital_that_takes_the_carrier": "By Löwdin's projections at x = 0.5 and one k-point, which can make like atoms differ, it has 43% on O3 (mostly p) and 42% on O4 (mostly p), and 1% on the half of the atoms that is furthest from the defect.", "bonds_and_near_distances_that_change_most_Å_from_0_to_-1": ["O4–O3 1.465 → 2.273", "O4–Be1 1.836 → 1.640", "O4–Si1 1.743 → 1.621", "Si2–O3 1.726 → 1.604", "O1–Be1 1.468 → 1.546", "O3–Be1 1.730 → 1.654"], "columns": "atom | place at x = 0, in Å from the defect's middle | move to x = 1, in Å | moments at x = 0 and 1, in μB | Bader charges likewise", "nearest_atoms": ["Be1 | 0.00 0.00 0.00 | -0.11 0.20 0.04 | 0.00 0.01 | 1.76 1.76", "O1 | 1.03 0.25 1.01 | 0.22 0.16 -0.28 | 0.00 0.00 | -1.69 -1.67", "O2 | -0.03 -0.76 -1.28 | -0.15 -0.04 0.13 | 0.00 0.00 | -1.68 -1.67", "O3 | -1.65 0.14 0.49 | 0.31 -0.21 0.61 | 0.00 0.46 | -0.86 -1.26", "O4 | -1.18 1.41 -0.05 | 0.33 0.21 -0.28 | 0.00 0.43 | -0.85 -1.28", "Si1 | -1.84 2.12 -1.50 | 0.10 0.06 -0.06 | 0.00 0.03 | 3.33 3.33", "Si2 | -2.85 0.23 1.73 | 0.11 -0.15 0.14 | 0.00 0.02 | 3.33 3.34"]}, "curves_in_HSE06": {"columns": "x | Q in u½Å | the cell's energy in eV above its own minimum, of Be_Si(0) | of Be_Si(-1). Brackets mark a point that the curve leaves out, as one charge's electrons are changing their state there or before it, and a dash one that wasn't obtained.", "points": ["-0.47 | -3.11 | 2.610 | –", "-0.36 | -2.37 | 1.421 | –", "-0.25 | -1.64 | 0.625 | –", "-0.15 | -1.00 | 0.214 | (6.151)", "0.00 | 0.00 | 0.000 | 4.522", "0.17 | 1.10 | 0.189 | 2.804", "0.33 | 2.21 | 0.617 | 1.586", "0.50 | 3.31 | 1.098 | 0.798", "0.67 | 4.41 | 1.433 | 0.323", "0.83 | 5.51 | 1.617 | 0.076", "1.00 | 6.62 | 1.732 | 0.000", "1.22 | 8.10 | 1.912 | 0.122", "1.50 | 9.95 | 2.344 | 0.530", "1.87 | 12.41 | (3.496) | 1.552", "2.11 | 13.95 | – | 2.637"]}, "host_crystal": {"primitive_cell_Å": ["4.9192 0.0000 0.0000", "-2.4596 4.2602 0.0000", "0.0000 0.0000 5.4160"], "supercell_matrix": [[-2, 1, 0], [-2, -3, 0], [2, 1, 2]], "nearest_image_Å": 13, "means_over_directions_in_r²SCAN": {"optical_permittivity": 2.4, "static_permittivity": 4.5, "mean_longitudinal_optical_phonon_meV": 124}, "masses_of_one_band_and_valley_in_HSE06": {"electron": {"density_of_states": 0.49, "harmonic_mean": 0.49}, "hole": {"density_of_states": 4.2, "harmonic_mean": 3.0}}}, "notes_on_the_results": {"notes_with_values_in_HSE06_unless_they_name_another_method": ["In the search for starts Be_Si(0) had another spin within 0.1 eV, so its spin is undecided.", "In r²SCAN the search's lowest Be_Si(0) had a net spin of 2 μB, but that method's values here are at HSE06's spin.", "At the other charge's structure Be_Si(0) has a lower electronic state than the one whose values are given: by 0.92 eV in HSE06 (net spin 2 μB), 2.20 eV in DD-r²SCAN (net spin 2 μB), 1.41 eV in HISS (net spin 2 μB) and 0.38 eV in r²SCAN (net spin 2 μB).", "In HSE06 and HISS an atom moves by over 0.6 Å, so one straight vibration describes the change only roughly.", "In DD-r²SCAN and r²SCAN an atom ended over 0.25 Å from its start, so the values are for another structure than HSE06's.", "In DD-r²SCAN the two states didn't keep one localised orbital and their own minima along the line, so there are no curves.", "In r²SCAN a curve has a hump between the minima, so the straight line is a poor path, and its barriers, phonon energies and cross-sections may be far off.", "A level that involves a strongly relaxed state can depend on the cell. "]}, "run_times": ["HSE06 relaxation and search for lower electronic states in our DFT code, 3 runs (144 atoms): 19 to 26 s each on one H200.", "HSE06 in our DFT code: both charges' relaxations, the points of both curves, and the searches for lower electronic states (144 atoms): 167 s on one H200.", "HSE06 relaxation of the perfect supercell, and band edges in the primitive cell, in our DFT code (144 atoms): 15 s on one H200.", "HSE06 electron–phonon couplings with the band edges in our DFT code (144 atoms): 52 s on one H200.", "DD-r²SCAN in our DFT code: both charges' relaxations, the points of both curves, and the searches for lower electronic states (144 atoms): 340 s on one H200.", "DD-r²SCAN relaxation of the perfect supercell, and band edges in the primitive cell, in our DFT code (144 atoms): 14 s on one H200.", "HISS in our DFT code: both charges' relaxations, the points of both curves, and the searches for lower electronic states (144 atoms): 244 s on one H200.", "HISS relaxation of the perfect supercell, and band edges in the primitive cell, in our DFT code (144 atoms): 24 s on one H200.", "r²SCAN in our DFT code: both charges' relaxations, the points of both curves, and the searches for lower electronic states (144 atoms): 760 s on 32 vCPUs (AMD EPYC).", "r²SCAN relaxation of the perfect supercell, and band edges in the primitive cell, in our DFT code (144 atoms): 10 s on 32 vCPUs (AMD EPYC)."]}